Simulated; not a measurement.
{"formula": "PtSiSb", "space_group": "P2_1/c", "property": "refractive index and optical absorption", "method": {"name": "r²SCAN by independent particles, moved to HSE06's gap, without excitons, local fields, phonons or spin–orbit coupling", "program": "dft", "known_error": "In our tests on 54 crystals with direct gaps over 1.2 eV, it missed the refractive index measured below the gap by 3% on average, while Abbe numbers were about a quarter too high, and absorption near the edge was often only half the measured."}, "notes": ["If p, d or f levels of Pt and Sb form a band edge, spin–orbit coupling mixes them, which can brighten a weak or forbidden transition, though not one that parity forbids, and can shrink the spread between polarisations.", "The onsets share the error of HSE06's gap. In our tests on nine compounds of Pd, Pt or Ir without moments, none an oxide, fluoride or chloride, HSE06 missed the measured gap by 0.3 eV on average, either way.", "Coordinates of k are in the reciprocal axes of the conventional cell."], "caution": "Some of these results are doubtful; see the notes after them.", "values": {"refractive_index_at_long_wavelengths": 4.92, "electronic_permittivity": 24.2, "refractive_index_at_589_nm": 4.77, "refractive_index_at_589_nm_by_polarisation": {"along b": 4.46, "at 20° from a": 4.72, "at 45° from c": 5.11}, "birefringence_at_long_wavelengths": 0.465, "birefringence_at_589_nm": 0.65, "abbe_number": null, "onset_of_direct_absorption_at_1_per_μm_eV": 0.81, "onset_above_band_gap_eV": 0.46, "onset_of_direct_absorption_at_10_per_μm_eV": 1.13, "direct_absorption_at_589_nm_per_μm": 39, "efficiency_of_an_ideal_solar_cell_0.5_μm_thick_by_direct_absorption_percent": 5.5}, "structure": {"cell": {"a": 6.414, "b": 6.357, "c": 6.422, "beta": 115.39}, "sites": [["Pt", "4e", 0.212, 0.0159, 0.211], ["Si", "4e", 0.151, 0.1398, 0.8311], ["Sb", "4e", 0.3385, 0.6217, 0.1473]], "relaxed_in": "r²SCAN", "starting_structure": "a calculated one from the Alexandria database"}, "ground_state": {"method": "r²SCAN", "program": "dft", "energy_above_hull_meV_per_atom": 9, "magnetic_order": "none"}, "notes_on_the_results": {"notes": ["Every transition is moved up by 0.17 eV, which makes the least direct gap 0.67 eV, as in HSE06. The band gap in HSE06 is 0.34 eV, and without phonons nothing is absorbed between the two.", "The transition across r²SCAN's least direct gap, at the zone-boundary point k = (0.5, 0.5, −0.5), is forbidden or nearly so: its Kane energy 2|p|²/m is under 0.01 eV. The first transition at that point whose mean Kane energy is 1 eV or more lies 0.33 eV higher.", "Some polarisation reaches 1 per μm at 0.77 eV, and at 0.98 eV all of them do, a spread of 0.20 eV. The first polarisation lies along b and the last perpendicular to the ab plane, 90° apart.", "Up to 8 eV, the mean ε₂, smoothed by 0.1 eV, has a peak of 33 at 3.2 eV.", "Light of 589 nm lies above the direct gap, so the index there is the real part of a complex one, which we haven't tested and which can change fast with the wavelength. The mean index rises by 0.0613 from 656 to 486 nm, for an Abbe number of 61.4, which doesn't count, since the crystal absorbs at or near those wavelengths.", "Sunlight (AM1.5G) offers 67.9 mA/cm² above the band gap of 0.34 eV, of which a film 500 nm thick on a mirror, with no reflection at its front, absorbs 55.5 by direct transitions. With only the radiative loss of a perfect absorber with that gap, a film's efficiency would be 5.5%.", "The remaining notes are on the crystal's structure and ground state.", "The crystal lies 9 meV per atom above another structure of this formula, a measured one (COD 1536208) in space group Pbca.", "Without spin–orbit coupling, a narrow gap in r²SCAN of a compound of Sb, Te, Hg or Tl can be too wide as well as too narrow."]}, "run_times": {"this_property": ["HSE06 single point with band energies, 2 runs (12 atoms, 72 k-points): 29 s (bands at 5 k-points) and 35 s (bands at 8 k-points) on 16 vCPUs (AMD EPYC).", "r²SCAN single point with independent-particle optics (12 atoms, 150 k-points, 75-point k-mesh for the optics, 141 bands, k·p interpolation between the k-points): 88 s on 4 vCPUs (AMD EPYC).", "r²SCAN single point with independent-particle optics (12 atoms, 150 k-points, 1 k-point for the optics, 35 empty bands): 32 s on 4 vCPUs (AMD EPYC).", "Together these used 25 vCPU-minutes."]}}